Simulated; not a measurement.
{"title": "Infrared bands of the groups that end fluorinated bixbyite In₂O₃(111), with 10.1 F per nm²", "sort": "a face's ending", "surface": "fluorinated bixbyite In₂O₃(111), with 10.1 F per nm²", "series": [{"series": "faces that are ended with F (more)", "what_changes": "the surface", "here": "fluorinated bixbyite In₂O₃(111), with 10.1 F per nm²"}], "method": {"structures": "The slab was cut from the bulk crystal, with 3 trilayers, of which the lowest is held. Some of the top layer's O were each exchanged for two F, at places that were sought with the learned potential PET-MAD and ranked in r²SCAN+rVV10. That layer is a disordered oxyfluoride, with one F in nine below the plane of its In. Its back is bare and relaxed. The ending has many forms. This is the lowest that a search found in this cell, and an adsorbate may bring about a lower one. The slab's highest filled level lies in its lower half, about 0.3 eV inside the upper half's gap. r²SCAN+rVV10 in our DFT code relaxed the slab. The periodic cell is 14.32 by 14.32 Å at 120°, with about 10 Å of vacuum along z. For this record each method relaxed all but the 40 held atoms again, in that same cell, by our quasi-Newton optimiser on VASP's forces, to 0.015 eV/Å unless a doubt says otherwise.", "dft": "Plane-wave PAW DFT in VASP 6.6.1, with a cutoff of 520 eV, the Γ point alone, Gaussian smearing of 0.01 eV, a dipole correction, and no spin unless a note says so. A value is r²SCAN+rVV10's unless it names another method.", "vibrations": "Each method's force constants are from central differences of its forces, at ±0.03 Å, or ±0.015 Å for an H on C, N, O, F or another H. Only the atoms whose positions are listed move: the top's ending groups, and usually the atoms that hold them. The others are held in place, and atoms that a translation of the slab relates share their constants.", "bands": "A band gathers nearby modes with one assignment, and gives their summed intensity and their mean wavenumber, weighted by the intensities of r²SCAN+rVV10's modes. Another method's modes, and those with every moving H replaced by D, are matched by overlap, and left out where that is poor. Modes under 300 cm⁻¹ aren't given, nor the slab's own, nor most that are dark because like groups move out of phase. A band's coupling is the kinetic energy that the held neighbours would have as free masses, as a share of its own. It's stated from 4%, where the band is less sure, and the band is left out from 8%, or from 30% for a ligand's own motion. Some that are given still lie among the slab's own phonons, and would mix with them.", "assignments": "Our code makes the assignments, by each bond's share of the potential energy and the bends' kinetic energies. Shares are rough for bends, and for bonds in a ring or a bridge, so a name with a share under half is unsure too. “On” lists a group's bonded neighbours, and a dash says nothing of a bond's order. Symmetric and antisymmetric compare a bridge's bonds to like atoms, and otherwise the like bonds of the atom that is named first. A force constant is the Cartesian one between the bond's two atoms, along the bond, and not a valence one.", "intensities": "An intensity is the usual double-harmonic one, per mole of cells, for only the named directions of the field. The normal one is from the slope of the whole cell's dipole, so it includes the slab's screening, and is that for a field in the vacuum. The in-plane one sums both directions, from PBEsol's Born charges by perturbation theory, with no dipole correction. These are rough on so few k-points, and what their sum misses zero by is taken off the slab's own heavy atoms."}, "known_errors": ["Against 27 measured bands of groups on oxides and nitrides, mostly as powders or films, r²SCAN+rVV10's wavenumbers (with anharmonicity for stretches of H, and otherwise harmonic) are a median 1.5% off, or 27 cm⁻¹, with 11 too high. 25 are within 6%, and the worst is 9% off. Of 24 differences of 20 cm⁻¹ or more between like bands, 19 have the right sign, and their median error is 60%. 2 more measured bands couldn't be matched with a calculated one. 1 hadn't finished, and couldn't turn the verdict. That missed our marks, which were a median of 2.5%, nine in ten within 6%, four signs in five, and differences to 50%.", "Intensities weren't checked on surfaces. In 21 measured bands of 8 small gases, r²SCAN+rVV10's are a median 18% off, and lie between 0.7 and 1.6 times the measured ones, which are themselves unsure by 10 to 20%.", "On 10 structures, letting one more shell of atoms move moved the bands above 1200 cm⁻¹ by a median of under 0.1% (at most 0.9%), and moved or split the lower ones by a median 0.7% (at most 7.4%). The former's intensities of over 10 km/mol changed by a median of under 1% (at most 87%).", "On 10 structures, a cutoff of 800 eV with finer grids (or on a metal a finer k-mesh and semicore shells) moved the bands above 1200 cm⁻¹ by a median 0.4% (at most 0.9%), and moved or split the lower ones by a median 0.2% (at most 2.1%). The former's intensities of over 10 km/mol changed by a median 3% (at most 25%).", "Wavenumbers are unscaled, and are for this one structure at rest, with its periodic images moving in phase. Overtones, Fermi resonances, line widths, temperature, other conformers and sites, and coupling to groups that are held are all left out."], "doubts": ["Some of these results are doubtful; see the notes after them."], "on_this_surface": {"moving_atoms": "In₁₇F₁₈", "modes_given": "5 of 105", "bands": [{"assignment": "In–F stretch of F on In", "at": "F118", "modes": 1, "harmonic_per_cm": {"r²SCAN+rVV10": 564, "rev-vdW-DF2": 540, "PBEsol": 553}, "normal_intensity_km_per_mol": {"r²SCAN+rVV10": 27, "rev-vdW-DF2": 23, "PBEsol": 23}, "in_plane_intensity_km_per_mol": {"PBEsol": 22}, "bond_Å": {"r²SCAN+rVV10": 1.968, "rev-vdW-DF2": 1.982, "PBEsol": 1.966}, "force_constant_eV_per_Å2": 18.0}, {"assignment": "In–F stretch of F on two In", "at": "F113 F116 F119 F126", "coupling_percent": 5, "modes": 4, "harmonic_per_cm": {"r²SCAN+rVV10": 432, "rev-vdW-DF2": 416, "PBEsol": 420}, "range_per_cm": [404, 452], "by_field_per_cm": {"normal": 427, "in_plane": 433}, "normal_intensity_km_per_mol": {"r²SCAN+rVV10": 80, "rev-vdW-DF2": 64, "PBEsol": 70}, "in_plane_intensity_km_per_mol": {"PBEsol": 330}, "bond_Å": {"r²SCAN+rVV10": 2.092, "rev-vdW-DF2": 2.105, "PBEsol": 2.093}, "force_constant_eV_per_Å2": 8.3}], "strongest_left_out_for_their_coupling": ["antisymmetric In–F stretch of F on three In", "symmetric In–F stretch of F on two In", "In–F stretch of F on three In", "antisymmetric In–F stretch of F on two In", "symmetric In–F stretch of F on three In", "In–F stretch of F on two In"], "agreement": "rev-vdW-DF2's wavenumbers lie a mean 4.0% below r²SCAN+rVV10's, and it agrees on the order of 1 of 1 pair of bands 20 to 200 cm⁻¹ apart. PBEsol's wavenumbers lie a mean 2.4% below r²SCAN+rVV10's, and it agrees on the order of 1 of 1 pair of bands 20 to 200 cm⁻¹ apart.", "positions_Å": "In66 1.76 6.99 8.87; F91 1.68 6.52 11.09; In93 -3.61 12.23 11.48; In94 -0.38 6.17 11.56; In95 -8.99 9.49 11.54; In96 -1.69 9.46 11.52; In97 -12.33 9.57 11.69; In98 -1.58 2.95 11.46; In99 7.15 0.22 11.65; In100 -7.03 12.43 11.61; In101 -3.81 6.44 11.74; In102 3.77 6.38 11.70; In103 -10.56 12.58 11.87; In104 -6.93 5.91 11.86; In105 1.69 3.74 12.35; In106 9.13 2.89 11.85; In107 4.91 3.06 11.73; In108 -5.55 9.36 11.96; F110 5.34 5.10 12.45; F112 -2.17 4.95 12.13; F113 -2.17 11.01 12.80; F116 3.16 2.46 13.05; F117 -8.53 7.38 11.39; F118 -6.81 6.72 13.65; F119 0.26 5.11 13.26; F120 -5.41 11.44 12.79; F121 -4.03 8.25 13.03; F122 2.82 5.34 13.28; F123 -11.93 11.29 13.00; F124 0.23 8.19 12.33; F125 7.94 1.52 13.12; F126 -7.40 9.28 12.98; F127 0.12 2.05 12.72; F128 7.03 3.52 11.82; F129 -8.75 11.67 12.77"}, "notes_on_the_results": {"doubts": ["r²SCAN+rVV10's force constants on this surface are noisy, as two that should be equal differ by 0.8 eV/Å².", "PBEsol's force constants on this surface are noisy, as two that should be equal differ by 0.6 eV/Å²."]}, "run_times": ["r²SCAN+rVV10 relaxation in VASP, after a rough warm-up in PBEsol (129 atoms): 4,390 s on 32 vCPUs (Intel Xeon).", "r²SCAN+rVV10 force constants and dipole derivatives by finite differences in VASP, after a rough warm-up in PBEsol, 9 runs (129 atoms): 8,159 to 12,896 s each on 32 vCPUs (AMD EPYC, Intel Xeon).", "rev-vdW-DF2 relaxation in VASP, after a rough warm-up in PBEsol (129 atoms): 4,048 s on 32 vCPUs (Intel Xeon).", "rev-vdW-DF2 force constants and dipole derivatives by finite differences in VASP, after a rough warm-up in PBEsol, 5 runs (129 atoms): 2,748 to 15,418 s each on 32 vCPUs (AMD EPYC).", "PBEsol relaxation in VASP, after a rough warm-up in PBEsol (129 atoms): 1,190 s on 32 vCPUs (AMD EPYC).", "PBEsol force constants and dipole derivatives by finite differences in VASP, after a rough warm-up in PBEsol, 5 runs (129 atoms): 1,620 to 6,727 s each on 32 vCPUs (AMD EPYC, Intel Xeon).", "PBEsol Born charges by perturbation theory in VASP, after a rough warm-up in PBEsol (129 atoms): 7,312 s on 32 vCPUs (AMD EPYC)."]}